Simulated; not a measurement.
{"formula": "HfCrB4", "space_group": "Cmmm", "property": "orbital make-up of the electronic states", "method": {"name": "r²SCAN, with Löwdin's projections of the states", "program": "our DFT code", "known_error": "In our tests on 61 crystals, our DFT code and VASP agreed within 0.05 eV on a centre and 1 point on a share nine times in ten, but another choice of orbitals often changes a share by 10 to 60% of itself, and typically moves a centre by 0.1 eV, or by 0.3 for an early metal's d and 0.7 for a metal's p."}, "notes": ["Our DFT code projects the states on free atoms' orbitals, made orthogonal by Löwdin's method, and our own script averages over energy, so counts and shares are approximate.", "A shell's centre is the mean energy of the middle 80% of its filled states, over all its element's atoms, and its marks are the means around their 10% and 90% points. Its count includes its share of the bonds, so a formally empty shell has one too.", "Energies are from the Fermi level, and states are counted down to −17 eV. A shell may have gaps between its marks, so its centre is a mean and needn't be a level. Weight in a distant band can pull a mark far out, and the centre too.", "Densities of states are of both spins, and are converged to about 5%, except beside narrow peaks and in dips. Those at the Fermi level are averaged over about 0.1 eV, so beside a steep edge they take in its tail.", "The rest of the states lies in shells that aren't named, such as most elements' outer s, or in no orbital, as between the atoms. Most metals' empty p shells aren't projected on, so their neighbours' counts and shares take in part of that weight.", "These states are calculated without spin–orbit coupling, which would split Hf 5d.", "The remaining notes are on the crystal's structure and ground state.", "r²SCAN puts the magnetic metals Cr, Fe and Co too low in energy beside many of their compounds, so one that has been made can seem unstable, most of all where that element is among its competing phases.", "r²SCAN can give a metal moments that are too large, or that the real one lacks, and can choose the wrong order."], "values": {"filled_shells": {"Hf 5d": {"electrons_per_atom": 2.9, "centre_eV": -4.5, "lower_mark_eV": -10.2, "upper_mark_eV": -1.2}, "Cr 3d": {"electrons_per_atom": 5.1, "centre_eV": -3.0, "lower_mark_eV": -7.3, "upper_mark_eV": -0.7}, "B 2p": {"electrons_per_atom": 2.5, "centre_eV": -5.62, "lower_mark_eV": -10.6, "upper_mark_eV": -2.5}}, "states_at_the_fermi_level_per_eV_per_atom": 0.24, "mean_states_per_eV_per_atom_in_ranges_from_the_fermi_level": {"−1.5 to 0 eV": 0.22, "−0.3 to 0 eV": 0.23, "0 to 0.3 eV": 0.28, "0 to 1.5 eV": 0.36}, "shares_at_the_fermi_level_percent": {"Cr 3d": 60, "Hf 5d": 20, "B 2p": 17, "the rest": 3}, "states_at_the_fermi_level_per_eV_per_atom_of_its_element": {"Hf 5d": 0.29, "Cr 3d": 0.86, "B 2p": 0.062}}, "structure": {"cell": {"a": 7.142, "b": 9.133, "c": 3.266}, "sites": [["Hf", "4i", 0, 0.1987, 0], ["Cr", "4g", 0.3275, 0, 0], ["B", "4h", 0.1203, 0, 0.5], ["B", "4j", 0, 0.4058, 0.5], ["B", "8q", 0.2248, 0.3409, 0.5]], "relaxed_in": "r²SCAN", "starting_structure": "a calculated one, made by putting other elements into a structure from the Materials Project or the Crystallography Open Database and relaxing it with the learned potential PET-OMat"}, "ground_state": {"method": "r²SCAN", "program": "our DFT code", "energy_above_hull_meV_per_atom": 22, "magnetic_order": "antiferromagnetic"}, "notes_on_the_results": {"notes": ["Within 1.5 eV of the Fermi level the density of states, per eV and atom and averaged over about 0.1 eV, is highest (0.47) at +1.20 eV. Within 1.5 eV of the Fermi level it is lowest (0.16) at −0.90 eV."]}, "run_times": {"this_property": ["Our DFT code, r²SCAN single point with density of states (24 atoms, 220 k-points, 1,440-point k-mesh for the density of states, spin-polarised): 69 s on 16 vCPUs (AMD EPYC)."]}}